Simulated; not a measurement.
{"formula": "Nb2RhPt", "space_group": "I4/mmm", "property": "surface energy and work function", "of": {"face": "(0 0 1)", "termination": "half a plane of RhPt, with 2 Nb at 2.00 Å beneath it as cut"}, "method": {"name": "r²SCAN on a slab", "program": "dft", "known_error": "In our r²SCAN tests, work functions were 0.2 eV too low on average and up to 0.7 (37 faces of 16 crystals), and five elements' mean surface energies within 21% of measurement; compounds' are untested."}, "notes": ["The surface stress is rough: in our test on one face of a metal, it went from 0.8 to 1.9 N/m with the mesh and the thickness.", "The cut leaves half of one plane on each side, and a face that ends in a whole plane can have very different values.", "The cut breaks 25.2 Nb–Pt (2.82 Å), 25.2 Nb–Rh (2.82 Å) and 12.6 Rh–Pt (2.82 Å) bonds per nm², for the two new faces together.", "The slab is bare and stoichiometric. A learned potential (PET-OMat) chose its cut and starting positions, from which r²SCAN relaxed it. A reconstruction may have been missed, and no other thickness was tried.", "The values leave out spin–orbit coupling."], "structure": {"cell": {"a": 3.987, "c": 7.99}, "sites": [["Nb", "4d", 0, 0.5, 0.25], ["Rh", "2a", 0, 0, 0], ["Pt", "2b", 0, 0, 0.5]], "relaxed_in": "r²SCAN", "starting_structure": "a calculated one from the Alexandria database", "slab": {"atoms": 32, "thickness_A": 16.0, "surface_cell": {"a": 5.64, "b": 5.64, "gamma": 90.0}}}, "values": {"surface_energy_J_per_m2": 2.64, "work_function_eV": 4.32, "tensile_surface_stress_averaged_over_directions_N_per_m": 2.4, "outer_atoms_move_out_from_slab_middle_A": {"Rh": -0.21, "Pt": -0.17}}, "ground_state": {"method": "r²SCAN", "program": "dft", "energy_above_hull_meV_per_atom": 0, "magnetic_order": "none"}, "notes_on_the_results": {"notes": ["Another cut of this face gives 2.76 J/m², as the mean of its two sides."]}, "run_times": {"this_property": ["The learned potential PET-OMat, first guess at the structure, which DFT may not use (4 atoms): 12 s on 4 vCPUs (Intel Xeon).", "The learned potential PET-OMat, screening and relaxations of candidate slabs, 3 runs (at most 112 atoms): from 27 s (1 face) to 85 s (13 faces) on 16 vCPUs (Intel Xeon), summing to 2.4 min.", "r²SCAN relaxation in a fixed cell, 5 runs (cell with vacuum): from 13 s (16 atoms, 100 k-points, 4 steps) to 58 s (32 atoms, 40 k-points, 5 steps) on 16 vCPUs (AMD EPYC), summing to 2.6 min.", "r²SCAN single point, 6 runs: from 17 s (8 atoms, 1,700 k-points) to 54 s (32 atoms, 96 k-points, cell with vacuum) on 16 vCPUs, summing to 3.5 min.", "r²SCAN single point, 4 runs: from 41 s (4 atoms, 3,724 k-points) to 2.5 min (4 atoms, 3,480 k-points) on 4 vCPUs (Intel Xeon), summing to 5.8 min.", "Together these used 2.7 vCPU-hours.", "These runs were for 5 cuts of its faces together."]}}